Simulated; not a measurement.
{"formula": "La6Bi2Te3Se", "space_group": "C2/m", "property": "band gap", "method": {"name": "HSE06, without phonons or spin–orbit coupling, but for the values that name the coupling", "program": "dft", "known_error": "In our tests HSE06 closed several narrow gaps, of up to 0.3 eV, and an optical one of 0.75 eV. A zero can also be false where the real crystal has a lower symmetry."}, "notes": ["The calculation keeps the crystal's symmetry, so it could miss a gap that needs orbitals or charges to order, or atoms to pair."], "values": {"band_gap_eV": 0.0, "band_gap_with_spin_orbit_eV": 0.0}, "structure": {"cell": {"a": 19.927, "b": 4.564, "c": 9.142, "beta": 103.47}, "sites": [["La", "4i", 0.1573, 0, 0.5782], ["La", "4i", 0.1664, 0, 0.0831], ["La", "4i", 0.4983, 0, 0.729], ["Bi", "4i", 0.3344, 0, 0.1674], ["Te", "2a", 0, 0, 0], ["Te", "4i", 0.3294, 0, 0.6644], ["Se", "2c", 0, 0, 0.5]], "relaxed_in": "r²SCAN+rVV10", "starting_structure": "a calculated one from the Alexandria database"}, "ground_state": {"method": "r²SCAN+rVV10", "program": "dft", "energy_above_hull_meV_per_atom": 18, "band_gap_eV": 0.0, "band_gap_with_spin_orbit_eV": 0.0, "magnetic_order": "none"}, "notes_on_the_results": {"notes": ["When HSE06 is made self-consistent with spin–orbit coupling, there is still no gap."]}, "run_times": {"this_property": ["HSE06 single point with band energies (12 atoms, 36 k-points, bands at 10 k-points): 30 s on 16 vCPUs (AMD EPYC).", "r²SCAN+SOC single point with band energies (12 atoms, 80 k-points, with a search for the band edges over many further k-points): 82 s on 16 vCPUs (AMD EPYC).", "HSE06+SOC single point with band energies (12 atoms, 36 k-points, bands at 3 k-points): 5.6 min on 32 vCPUs (Intel Xeon).", "r²SCAN single point (12 atoms, 24 k-points): 17 s on 4 vCPUs (Intel Xeon).", "r²SCAN single point (12 atoms, 240 k-points): 14 s on 16 vCPUs (AMD EPYC).", "r²SCAN single point with band energies (12 atoms, 135 k-points, bands at 196 k-points): 70 s on 16 vCPUs (Intel Xeon).", "Together these used 3.9 vCPU-hours."]}}